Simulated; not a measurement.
{"formula": "Rb3SrZn2F9", "space_group": "P-3m1", "property": "band gap", "method": {"name": "HSE06, without phonons or spin–orbit coupling, but for the values that name the coupling", "program": "dft"}, "structure": {"cell": {"a": 6.035, "c": 7.551}, "sites": [["Rb", "1a", 0, 0, 0], ["Rb", "2d", "1/3", "2/3", 0.3135], ["Sr", "1b", 0, 0, 0.5], ["Zn", "2d", "1/3", "2/3", 0.8481], ["F", "3e", 0.5, 0, 0], ["F", "6i", 0.178, 0.822, 0.6909]], "relaxed_in": "r²SCAN", "starting_structure": "a calculated one from the Alexandria database"}, "values": {"band_gap_eV": 7.08, "gap_type": "direct", "valence_top_at": "Γ", "conduction_bottom_at": "Γ", "least_direct_gap_eV": 7.08, "band_gap_with_spin_orbit_eV": 7.07}, "ground_state": {"method": "r²SCAN", "program": "dft", "energy_above_hull_meV_per_atom": 32, "band_gap_eV": 5.45, "magnetic_order": "none"}, "notes_on_the_results": {"notes": ["The valence bands are as high at K, to within 0.01 eV.", "The gap with spin–orbit coupling is HSE06's, less the 0.01 eV that the coupling takes from the gap in r²SCAN on this structure."], "on_the_method": {"known_error": "In our tests on 19 halides to which it gave over 6 eV, HSE06 was 2 eV narrower than the measured gap on average."}}, "run_times": {"this_property": ["HSE06 single point with band energies (15 atoms, 18 k-points, bands at 2 k-points): 8 s on 16 vCPUs (AMD EPYC).", "r²SCAN+SOC single point with band energies (15 atoms, 36 k-points, with a search for the band edges over many further k-points): 12 s on 16 vCPUs (Intel Xeon).", "Together these used 5.3 vCPU-minutes.", "Of these, the runs added for a study of the band edges with spin–orbit coupling (methods run: r²SCAN+SOC) used 3.2 vCPU-minutes.", "A calculation may also rest on runs that weren't added for it."]}}